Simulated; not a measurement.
{"formula": "CuVS3", "space_group": "Pnma", "property": "elastic stiffness", "method": {"name": "r²SCAN, from the stresses under strains of about 1% with the atoms relaxed, at 0 K", "program": "dft", "known_error": "In our tests of r²SCAN on semiconductors and insulators without moments, the bulk modulus was typically 6% from the measured one (167 crystals), and the shear modulus 4%, mostly too high (57). The strained cells have tetrahedra with Blöchl's correction."}, "notes": ["The constants are the independent ones, in Voigt's notation, with x along a and y in the plane of a and b.", "The first three moduli are a polycrystal's, as Hill's means of Reuss's and Voigt's bounds, and they give the sound speeds and the Debye temperature. The hydrostatic bulk modulus is a single crystal's, in the limit of zero pressure. The minimum conductivity is Cahill's estimate of what vibrations alone would carry in the same solid fully disordered, at high temperature, and isn't the crystal's.", "An elastically stable crystal can still have unstable vibrations.", "The remaining notes are on the crystal's structure and ground state.", "r²SCAN puts Cu's and Ag's filled d levels too high, so such a compound's gap is typically 0.6 to 1.1 eV too narrow, and can close."], "structure": {"cell": {"a": 9.354, "b": 3.356, "c": 11.495}, "sites": [["Cu", "4c", 0.233, 0.25, 0.2143], ["V", "4c", 0.392, 0.25, 0.8704], ["S", "4c", 0.2736, 0.25, 0.4051], ["S", "4c", 0.4234, 0.25, 0.0957], ["S", "4c", 0.4229, 0.25, 0.6832]], "relaxed_in": "r²SCAN", "starting_structure": "a calculated one from the Alexandria database"}, "values": {"bulk_modulus_GPa": 50.5, "shear_modulus_GPa": 25.0, "young_modulus_GPa": 64.4, "poisson_ratio": 0.29, "elastically_stable": true, "elastic_constants_GPa": {"C11": 73.5, "C12": 38.2, "C13": 33.4, "C22": 137, "C23": 23.1, "C33": 70.4, "C44": 14.2, "C55": 37.2, "C66": 22.9}, "density_g_per_cm3": 3.88, "hydrostatic_bulk_modulus_GPa": 48.7, "bulk_modulus_bounds_GPa": [48.7, 52.3], "shear_modulus_bounds_GPa": [22.8, 27.3], "universal_anisotropy_index": 1.1, "bulk_over_shear_modulus": 2.02, "young_moduli_along_x_y_z_GPa": [51.9, 117, 54.9], "linear_compressibilities_along_x_y_z_per_TPa": [7.4, 3.63, 9.5], "longitudinal_sound_speed_km_per_s": 4.65, "transverse_sound_speed_km_per_s": 2.54, "mean_sound_speed_km_per_s": 2.83, "debye_temperature_K": 322, "minimum_lattice_thermal_conductivity_W_per_m_K": 0.79}, "ground_state": {"method": "r²SCAN", "program": "dft", "energy_above_hull_meV_per_atom": 81, "magnetic_order": "none"}, "run_times": {"this_property": ["r²SCAN relaxation in a fixed cell for the elastic constants, 7 runs (20 atoms, 960 k-points): from 53 s (8 steps) to 1.8 min (9 steps) on 16 vCPUs, summing to 9.8 min.", "r²SCAN single point for the elastic constants (20 atoms, 960 k-points): 40 s on 16 vCPUs (Intel Xeon).", "Together these used 2.8 vCPU-hours."]}}